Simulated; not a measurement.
{"film": "amorphous silicon oxycarbide with 9% C and no H", "guest": "Mg", "method": "Plane-wave PAW DFT in our DFT code, at Γ, in fixed periodic cells with one added atom of the guest. Many starts were proposed by a learned potential, and r²SCAN found every structure here, with a cutoff of 330 eV, coarse grids and a held total spin. Energies are single points at those structures, with a free spin and the program's search for lower electronic states, in r²SCAN, r²SCAN+rVV10 and PBEsol at 570 eV, and in HSE06 and DD-PBE0 at 510 eV. (The cutoffs are smooth, and the program's warnings quote their upper ends, 10% higher.) Another method may prefer another site, spin or path than r²SCAN's. DD-PBE0 is PBE0 with 1/ε∞ of exact exchange, here 0.39. A full shell with a wide gap was tested for a magnetic state only in r²SCAN. There is no spin–orbit coupling, and no thermal or zero-point term. A cell's highest filled and lowest empty Kohn–Sham levels are given where they lie at the guest, shifted for its images, which can put them outside the gap.", "cells": "The film is modelled by 5 periodic cells, with no surface, which were chosen from 12 for a low energy and a wide gap. Each was built from chosen groups, with no dangling bond, by Wooten, Winer and Weaire's bond switching on our own rough springs, at a chosen 2.3 g/cm³, so its chemistry is assumed, and a deposited film has more defects. The learned potential PET-MAD-S 1.6 then relaxed each, with or without a brief anneal, and kept whichever of 50 or more local disturbances lowered it, and r²SCAN+rVV10 relaxed it to zero stress. This record uses 3 of them.", "check_against_measurements": "We found no measured energy of solution or charge level to check these against. Ten ions' bonds in silica, two silicate glasses and As₂Se₃ were a mean of 3.7% from those in X-ray absorption, and mostly too long, which missed our mark of 3%. The measured ions have compensating charges nearby, which these lack, and six are in a glass of another composition.", "known_errors": "Cells scatter by a median 0.14 eV, and in 10 trials another seed's first search moved the stablest energy by a mean of 0.15 eV (each about 6% of a typical one), and at worst by 0.65 eV. In cells four times as large, 9 energies at charge +1 moved by a mean of 0.02 eV (about 1%), 16 at +2 by 0.10 eV (2%), and 10 at higher charges by 0.25 eV (5%), and at worst by 0.53 eV. About a tenth of charged sites have a potential that is centred away from the guest, and can be further off. VASP's r²SCAN, at the same structures, differed from 21 energies of solution by a mean of 0.04 eV (1.5%). A search twice as hard found a site over 0.1 eV lower for 16 of 81 charges, and ended that much higher for 3. Real films have rarer and deeper sites, and other defects, than a few small cells do, and their density may differ.", "film_alone": {"atoms_in_a_cell": {"Si": 42, "C": 10, "O": 64}, "density_g_per_cm3": 2.38, "r²SCAN_permittivity_at_Γ_as_a_median_of_three_cells": {"static": 4.67, "optical": 2.57}, "gap_at_Γ_eV": {"r²SCAN": 5.34, "r²SCAN+rVV10": 5.29, "PBEsol": 4.69, "HSE06": 6.15, "DD-PBE0": 8.11}}, "definitions": "An energy of solution is that of moving one atom from its own crystal (hcp Mg, relaxed in each semilocal method on a dense mesh), or from the vacuum, to the lowest site found in a cell. Any electrons go to or from the middle of that method's gap. A real contact sets another Fermi level, and each eV higher adds the charge × 1 eV, so a negative energy needn't mean that the metal dissolves. A charge is the whole cell's, and needn't be the guest's oxidation state. Its images are corrected by Kumagai and Oba's scheme. Charges from 0 to +2 were tried. A learned potential relaxed over 100 starts in a cell, in its voids and its bonds, and at each charge r²SCAN relaxed the lowest few and some others. The guest replaces no atom, so a slow reaction with the film could end lower. A charge has values only if r²SCAN leaves no loose electron, hole or spin in the film in at least half of the cells, though the film's own bonds may take up or give a pair of electrons. A level under 0 or over the gap lies in a band. Two of the film's atoms count as bonded up to 0.33 Å over their covalent radii's sum, unless both are Si, Ge, B or P and they share two or more N, O or C neighbours. A bond is listed as broken or made only if their distance also changes by over 0.5 Å, and a metal's contacts with metals, Si or Ge aren't listed.", "stablest_charge_at_mid-gap": {"r²SCAN": "0", "r²SCAN+rVV10": "0", "PBEsol": "0", "HSE06": "0", "DD-PBE0": "+2"}, "its_mean_energy_of_solution_eV": {"from_its_crystal": {"r²SCAN": -0.52, "r²SCAN+rVV10": -0.59, "PBEsol": -0.3}, "from_the_free_atom": {"r²SCAN": -2.23, "r²SCAN+rVV10": -2.4, "PBEsol": -2.02, "HSE06": -1.87, "DD-PBE0": -2.0}}, "mean_charge_levels_over_the_valence_edge_eV": {"r²SCAN": {"+2/0": 2.41}, "r²SCAN+rVV10": {"+2/0": 2.41}, "PBEsol": {"+2/0": 2.23}, "HSE06": {"+2/0": 3.0}, "DD-PBE0": {"+2/0": 4.1}}, "methods_agree_on": {"the_stablest_charge": false, "the_sign_from_its_crystal": true, "the_sign_from_the_free_atom": true}, "by_charge": {"0": {"mean_from_its_crystal_eV": {"r²SCAN": -0.52, "r²SCAN+rVV10": -0.59, "PBEsol": -0.3}, "mean_from_the_free_atom_eV": {"r²SCAN": -2.23, "r²SCAN+rVV10": -2.4, "PBEsol": -2.02, "HSE06": -1.87, "DD-PBE0": -1.91}, "r²SCAN_lowest_sites": {"cell 1": {"from_its_crystal_eV": -0.49, "film's_bonds_changed": {"broken": {"Si–O": 2}, "made": {"Si–Si": 1}}, "neighbours_Å": "O 1.82, O 1.83, O 2.02", "guest's_Bader_charge_e": 1.77, "cell's_moment_μB": 0, "atoms_within_3.6_Å_of_the_guest_xyz": "O 1.47 0.32 1.02; O -1.27 -0.85 1.00; O -1.22 1.01 -1.25; Si -1.66 2.47 -0.49; O -0.24 3.02 0.04; Si 2.01 -0.05 2.46; Si -2.02 -0.84 2.39; Si -2.11 0.25 -2.44; O -2.48 1.95 0.79"}, "cell 2": {"from_its_crystal_eV": 0.11, "film's_bonds_changed": {"broken": {"Si–C": 1, "Si–O": 1}}, "neighbours_Å": "O 1.85, O 2.03, O 2.15, C 2.23, O 2.38", "guest's_Bader_charge_e": 1.74, "cell's_moment_μB": 0, "highest_filled_level": {"over_the_film's_valence_edge_eV": 0.94, "share_on_the_guest": 0.05}, "lowest_empty_level": {"over_the_film's_valence_edge_eV": 4.67, "share_on_the_guest": 0.01}, "atoms_within_3.6_Å_of_the_guest_xyz": "O 1.26 -1.06 0.84; O -0.33 1.19 1.60; O -1.45 -1.53 -0.40; C -0.61 0.34 -2.12; O 1.45 1.62 -0.98; Si -0.88 -1.40 -2.11; O -1.91 1.90 -0.28; Si -1.15 2.49 0.98; Si 0.60 1.59 -2.43; Si 1.19 1.14 2.48; Si -2.19 1.11 -1.69; Si 1.70 -2.58 0.69; O 1.98 2.21 1.51; Si -3.07 -1.32 0.02; O 0.39 -3.45 0.28; Si 2.36 2.60 -0.04"}, "cell 3": {"from_its_crystal_eV": -1.18, "film's_bonds_changed": {"broken": {"Si–C": 2}}, "neighbours_Å": "O 2.04, O 2.10, C 2.19, C 2.24", "guest's_Bader_charge_e": 1.72, "cell's_moment_μB": 0, "highest_filled_level": {"over_the_film's_valence_edge_eV": 1.04, "share_on_the_guest": 0.06}, "lowest_empty_level": {"over_the_film's_valence_edge_eV": 4.55, "share_on_the_guest": 0.0}, "atoms_within_3.6_Å_of_the_guest_xyz": "O 1.69 -0.64 0.96; O -0.63 -1.97 0.35; C 0.26 2.17 0.21; C -2.21 0.01 -0.41; Si -2.29 -1.66 0.18; Si -0.19 2.07 1.97; O 0.61 0.84 2.73; Si -2.17 0.53 -2.14; O -1.75 1.54 2.06; Si 2.24 -2.11 0.47; O -1.18 1.85 -2.24; Si -1.01 2.84 -0.92; Si -2.78 1.30 0.78; O 1.85 -2.37 -1.07; Si 2.00 0.02 2.56; Si 1.88 2.92 0.08; O -1.52 -0.68 -3.14; Si -0.14 -3.51 0.72"}}}, "+2": {"mean_from_its_crystal_eV": {"r²SCAN": 0.0, "r²SCAN+rVV10": -0.11, "PBEsol": -0.07}, "mean_from_the_free_atom_eV": {"r²SCAN": -1.71, "r²SCAN+rVV10": -1.93, "PBEsol": -1.79, "HSE06": -1.74, "DD-PBE0": -2.0}, "r²SCAN_lowest_sites": {"cell 1": {"from_its_crystal_eV": 0.1, "charge_correction_in_that_eV": 1.42, "film's_bonds_changed": "none", "neighbours_Å": "O 1.97, O 2.04, O 2.10, O 2.10", "guest's_Bader_charge_e": 1.79, "cell's_moment_μB": 0, "atoms_within_3.6_Å_of_the_guest_xyz": "O -1.94 0.36 -0.03; O 0.78 1.76 -0.67; O 0.69 0.11 1.98; O -0.28 -2.08 0.12; O -1.34 1.88 -2.04; Si -2.87 -0.49 1.14; Si -0.49 -0.25 3.16; Si 2.37 0.39 2.17; Si -2.68 1.38 -1.19; Si 0.20 -2.85 1.54; Si 2.26 2.34 -0.17; O 2.66 1.56 1.14; Si -0.13 2.87 -1.59; O -2.12 -1.92 -1.65; Si -1.70 -2.89 -0.42; C -2.25 0.26 2.66"}, "cell 2": {"from_its_crystal_eV": 0.43, "charge_correction_in_that_eV": 1.26, "film's_bonds_changed": "none", "neighbours_Å": "O 1.96, O 1.97, O 2.01, O 2.03, O 2.18", "guest's_Bader_charge_e": 1.77, "cell's_moment_μB": 0, "atoms_within_3.6_Å_of_the_guest_xyz": "O 0.89 1.45 0.95; O -1.36 0.20 -1.41; O 0.17 -0.63 1.90; O -0.57 -1.91 -0.40; O 1.79 -1.13 -0.53; Si -1.54 -1.44 -1.67; Si 1.34 0.52 2.29; Si 0.95 -2.61 -0.22; Si -2.33 1.57 -1.36; O -1.47 2.70 -0.59; Si 3.11 -0.30 0.15; Si 2.07 2.51 0.35; O 3.08 1.32 -0.19; C 2.87 -0.48 1.96; Si -0.39 -1.44 3.27"}, "cell 3": {"from_its_crystal_eV": -0.53, "charge_correction_in_that_eV": 1.35, "film's_bonds_changed": {"broken": {"Si–O": 1}, "made": {"Si–O": 1}}, "neighbours_Å": "O 1.93, O 2.10, O 2.13, O 2.14", "guest's_Bader_charge_e": 1.8, "cell's_moment_μB": 0, "atoms_within_3.6_Å_of_the_guest_xyz": "O 1.44 -0.05 -1.28; O -0.10 2.07 -0.33; O -0.70 -0.35 1.99; O -2.03 0.62 -0.26; Si -1.73 2.16 -0.78; Si 1.30 2.95 -0.33; O -1.11 -2.84 1.19; Si -1.70 -1.72 2.27; Si -3.35 -0.39 0.05; Si 2.76 0.52 -1.91; O -2.87 -1.62 -0.89; Si -0.65 0.67 3.37; O -0.09 2.10 2.85"}}}}, "charges_with_no_value": {"+1": "In r²SCAN much of the spin lies in the film, away from the guest, in most or all of the cells."}, "doubts": ["Some of these results are doubtful; see the notes after them."], "notes_on_the_results": {"doubts": ["No lower charge than the stablest was tried."]}, "run_times": ["the guest's starting places, by geometry alone, 3 runs: 13 s each on 4 vCPUs (Intel Xeon).", "relaxations with a learned potential, and not DFT, 18 runs (117 atoms): 6 to 31 s each on one shared H100.", "relaxations at each charge, in r²SCAN at the searches' cutoff, in our DFT code, 3 runs (117 atoms): 768 to 2,504 s each on 8 vCPUs (AMD EPYC 9755, Intel Xeon).", "single points in r²SCAN, then r²SCAN+rVV10, then PBEsol, with the search for lower states, in our DFT code, 9 runs (116 to 117 atoms): 46 to 120 s each on 8 vCPUs (AMD EPYC, AMD EPYC 9755).", "single points in HSE06, then DD-PBE0, with the search for lower states, in our DFT code, 3 runs (116 atoms): 15 to 24 s each on one H200.", "single points in HSE06, then DD-PBE0, with the search for lower states, in our DFT code, 6 runs (117 atoms): 15 to 21 s each on one H100.", "relaxations of the film with the guest taken out, in r²SCAN at the searches' cutoff, in our DFT code, 3 runs (116 atoms): 139 to 298 s each on 4 vCPUs (AMD EPYC, AMD EPYC 9755).", "single points in r²SCAN, with the search for lower states, in our DFT code (116 atoms): 203 s on 8 vCPUs (AMD EPYC 9755).", "the free atom in r²SCAN, in our DFT code (1 atoms): 39 s on 8 vCPUs (AMD EPYC).", "the free atom in r²SCAN+rVV10, in our DFT code (1 atoms): 51 s on 8 vCPUs (AMD EPYC).", "the free atom in PBEsol, in our DFT code (1 atoms): 7 s on 8 vCPUs (AMD EPYC).", "the free atom in HSE06, in our DFT code (1 atoms): 27 s on 8 vCPUs (AMD EPYC).", "the free atom in DD-PBE0, in our DFT code (1 atoms): 55 s on 8 vCPUs (Intel Xeon).", "the guest's own crystal, relaxed in r²SCAN, in our DFT code (2 atoms): 18 s on 8 vCPUs (AMD EPYC).", "the guest's own crystal, relaxed in r²SCAN+rVV10, in our DFT code (2 atoms): 13 s on 8 vCPUs (AMD EPYC).", "the guest's own crystal, relaxed in PBEsol, in our DFT code (2 atoms): 9 s on 8 vCPUs (AMD EPYC)."]}